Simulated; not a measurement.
{"formula": "Ca2Au3ZnGa4", "space_group": "P-4m2", "property": "plasma frequency and Fermi velocity", "method": {"name": "r²SCAN", "program": "The DFT code and BoltzTraP2 26.3.1", "known_error": "In our tests on 28 metals, its plasma frequencies missed the measured ones by 13% in the median and were mostly too high, most of all in the magnets Fe and FeSn, at 1.7 and 2.6 times the measured."}, "notes": ["BoltzTraP2 interpolated the bands from 654 irreducible k-points. The sums over the Fermi surface are at 300 K, without spin–orbit coupling. The plasma frequency is Drude's, unscreened. All electrons are taken to have one mean free path λ, which isn't calculated. Correlations that make electrons heavier are left out."], "values": {"plasma_frequency_eV": 6.01, "rms_fermi_velocity_1e5_m_per_s": 8.41, "resistivity_times_mean_free_path_1e-16_ohm_m2": 11.7, "lowest_plasma_frequency_eV": 5.38, "highest_plasma_frequency_eV": 6.3, "resistivity_times_mean_free_path_along_best_axis_1e-16_ohm_m2": 10.3, "resistivity_times_mean_free_path_along_worst_axis_1e-16_ohm_m2": 15.9}, "structure": {"cell": {"a": 4.256, "c": 10.966}, "sites": [["Ca", "2g", 0, 0.5, 0.2463], ["Au", "1a", 0, 0, 0], ["Au", "2g", 0, 0.5, 0.6375], ["Zn", "1b", 0.5, 0.5, 0], ["Ga", "1c", 0.5, 0.5, 0.5], ["Ga", "1d", 0, 0, 0.5], ["Ga", "2g", 0, 0.5, 0.8671]], "relaxed_in": "r²SCAN", "starting_structure": "a calculated one from the Alexandria database"}, "ground_state": {"method": "r²SCAN", "program": "dft", "energy_above_hull_meV_per_atom": 8, "magnetic_order": "none"}, "notes_on_the_results": {"notes": ["The plasma frequency is 6.30 eV in the ab plane and 5.38 along c, with a root mean square of 6.01. On their own k-mesh, these sums have 0.39 states per eV and atom at the Fermi level.", "The resistivity times λ is 10.3 × 10⁻¹⁶ Ω m² in the ab plane and 15.9 along c, with a harmonic mean of 11.7."]}, "run_times": {"this_property": ["r²SCAN single point with band energies (10 atoms, 256 k-points, bands at 50 k-points): 36 s on 4 vCPUs (AMD EPYC).", "r²SCAN single point with band energies, 6 runs (10 atoms, 256 k-points): from 15 s (bands at 105 k-points) to 33 s (bands at 320 k-points) on 16 vCPUs (AMD EPYC), summing to 2.6 min.", "BoltzTraP2, band interpolation and Boltzmann transport, 4 runs (10 atoms, 7 bands): from 8 s (105 irreducible k-points) to 16 s (654 irreducible k-points) on 4 vCPUs (AMD EPYC), summing to 46 s.", "Together these used 47 vCPU-minutes."]}}